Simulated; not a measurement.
{"formula": "YPSe2S2", "space_group": "P-1", "property": "band gap", "method": {"name": "HSE06, without phonons or spin–orbit coupling, but for the values that name the coupling", "program": "dft", "known_error": "In our tests on 150 semiconductors to which it gave 1 to 4 eV, HSE06 missed the measured gap by 0.3 eV on average, and was up to about 1 eV too narrow in ionic ones."}, "notes": ["HSE06's band edges were sought on its k-mesh, at points where the ground state's bands lie at or near their edges, and where its own levels pointed to a narrower gap. So a place that symmetry doesn't fix is usually taken from those bands, and is only rough.", "Coordinates of k are in the reciprocal axes of the conventional cell."], "caution": "The crystal's structure or ground state is in some doubt; see the notes after the results.", "values": {"band_gap_eV": 2.28, "gap_type": "indirect", "valence_top_at": "near k = (−0.46, 0.01, 0.21)", "conduction_bottom_at": "near k = (0.1, 0.01, 0.28)", "least_direct_gap_eV": 2.4, "least_direct_gap_at": "near k = (0.16, 0, 0.42)", "band_gap_with_spin_orbit_eV": 2.28}, "structure": {"cell": {"a": 6.529, "b": 6.708, "c": 7.061, "alpha": 87.33, "beta": 88.65, "gamma": 82.36}, "sites": [["Y", "2i", 0.2104, 0.2001, 0.0619], ["P", "2i", 0.3, 0.7634, 0.7973], ["Se", "2i", 0.1113, 0.5172, 0.7576], ["Se", "2i", 0.4324, 0.26, 0.3892], ["S", "2i", 0.0848, 0.0139, 0.7453], ["S", "2i", 0.3862, 0.7753, 0.0767]], "relaxed_in": "r²SCAN+rVV10", "starting_structure": "a calculated one from the Open Quantum Materials Database"}, "ground_state": {"method": "r²SCAN+rVV10", "program": "dft", "energy_above_hull_meV_per_atom": 12, "band_gap_eV": 1.7, "magnetic_order": "none"}, "notes_on_the_results": {"notes": ["Spin–orbit coupling doesn't change the gap in r²SCAN on this structure, and so is taken not to change HSE06's.", "The remaining notes are on the crystal's structure and ground state.", "Another structure of this formula, one from OQMD in space group P-1 too but with its atoms arranged differently, lies 8 meV per atom below the crystal."]}, "run_times": {"this_property": ["HSE06 single point with band energies (12 atoms, 36 k-points, bands at 10 k-points): 34 s on 16 vCPUs (AMD EPYC).", "r²SCAN single point (12 atoms, 36 k-points): 7 s on 4 vCPUs (AMD EPYC).", "r²SCAN single point (12 atoms, 144 k-points): 14 s on 16 vCPUs (AMD EPYC).", "r²SCAN single point with band energies, 3 runs (12 atoms, 36 k-points): from 8 s (bands at 45 k-points) to 10 s (bands at 132 k-points) on 16 vCPUs (AMD EPYC), summing to 27 s.", "r²SCAN+SOC single point with band energies (12 atoms, 36 k-points, with a search for the band edges over many further k-points): 25 s on 16 vCPUs (AMD EPYC).", "Together these used 27 vCPU-minutes.", "Of these, the runs added for a study of the band edges with spin–orbit coupling (methods run: r²SCAN, r²SCAN+SOC) used 18 vCPU-minutes.", "A calculation may also rest on runs that weren't added for it."]}}